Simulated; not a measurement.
{"formula": "MgGa2Al", "space_group": "Pnma", "property": "plasma frequency and Fermi velocity", "method": {"name": "r²SCAN", "program": "The DFT code and BoltzTraP2 26.3.1", "known_error": "In our tests on 28 metals, its plasma frequencies missed the measured ones by 13% in the median and were mostly too high, most of all in the magnets Fe and FeSn, at 1.7 and 2.6 times the measured."}, "notes": ["BoltzTraP2 interpolated the bands from 2198 irreducible k-points. The sums over the Fermi surface are at 300 K, without spin–orbit coupling. The plasma frequency is Drude's, unscreened. All electrons are taken to have one mean free path λ, which isn't calculated. Correlations that make electrons heavier are left out."], "structure": {"cell": {"a": 7.153, "b": 4.04, "c": 9.988}, "sites": [["Mg", "4c", 0.2548, 0.25, 0.1908], ["Ga", "4c", 0.0413, 0.25, 0.8342], ["Ga", "4c", 0.2976, 0.25, 0.4775], ["Al", "4c", 0.4319, 0.25, 0.9142]], "relaxed_in": "r²SCAN", "starting_structure": "a calculated one from the Alexandria database"}, "values": {"plasma_frequency_eV": 5.3, "rms_fermi_velocity_1e5_m_per_s": 7.98, "resistivity_times_mean_free_path_1e-16_ohm_m2": 14.9, "lowest_plasma_frequency_eV": 3.55, "highest_plasma_frequency_eV": 6.47, "resistivity_times_mean_free_path_along_best_axis_1e-16_ohm_m2": 10.7, "resistivity_times_mean_free_path_along_worst_axis_1e-16_ohm_m2": 28.8}, "ground_state": {"method": "r²SCAN", "program": "dft", "energy_above_hull_meV_per_atom": 52, "magnetic_order": "none"}, "notes_on_the_results": {"notes": ["The plasma frequency is 6.47 eV along b, 5.47 along a and 3.55 along c, with a root mean square of 5.30. On their own k-mesh, these sums have 0.30 states per eV and atom at the Fermi level.", "The resistivity times λ is 10.7 × 10⁻¹⁶ Ω m² along b, 13.7 along a and 28.8 along c, with a harmonic mean of 14.9."]}, "run_times": {"this_property": ["r²SCAN single point with band energies, 10 runs (16 atoms, 168 k-points): from 11 s (bands at 60 k-points) to 59 s (bands at 320 k-points) on 16 vCPUs, summing to 5.0 min.", "BoltzTraP2, band interpolation and Boltzmann transport, 5 runs (16 atoms, 12 bands): from 7 s (60 irreducible k-points) to 33 s (2,198 irreducible k-points) on 4 vCPUs (Intel Xeon), summing to 72 s.", "Together these used 84 vCPU-minutes."]}}